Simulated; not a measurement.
{"formula": "LaFe2GeP", "space_group": "I4mm", "property": "magnetic ordering temperature, exchange couplings and magnons", "method": {"name": "r²SCAN linear response, with a classical Monte Carlo", "program": "The DFT code and UppASD 6.0.2"}, "notes": ["The spins are turned slightly, with all the electrons free to relax, and the energy is mapped on E = −Σ J e·e over pairs of unit vectors, so a positive J favours parallel spins.", "The response is on a k-mesh of 675 points, with 112 empty bands and a smearing of 0.1 eV.", "The model leaves out anisotropy, which can hold a collinear order against a small gain.", "The Curie–Weiss temperature is much rougher than an ordering temperature, and can have the wrong sign where couplings compete.", "A coupling's neighbours are the number of such pairs that an atom of its first site has, on average.", "The remaining notes are on the crystal's structure and ground state.", "r²SCAN puts the magnetic metals Cr, Fe and Co too low in energy beside many of their compounds, so one that has been made can seem unstable, most of all where that element is among its competing phases.", "r²SCAN can give a metal moments that are too large, or that the real one lacks, and can choose the wrong order."], "caution": "Some of these results are doubtful; see the notes after them.", "values": {"neel_temperature_K": null, "mean_field_temperature_K": null, "curie_weiss_temperature_K": -658, "model_keeps_the_order": false, "magnon_bandwidth_meV": null, "mean_spins_with_what_they_induce_μB": {"Fe": 2.33}, "chief_couplings": [{"pair": "Fe–Fe", "distance_Å": 2.85, "neighbours": 2, "spins": "opposed", "J_meV": -71.4}, {"pair": "Fe–Fe", "distance_Å": 2.85, "neighbours": 2, "spins": "parallel", "J_meV": 44.4}, {"pair": "Fe–Fe", "distance_Å": 4.03, "neighbours": 2, "spins": "opposed", "J_meV": -34.1}, {"pair": "Fe–Fe", "distance_Å": 4.03, "neighbours": 2, "spins": "opposed", "J_meV": -25.3}, {"pair": "Fe–Fe", "distance_Å": 5.35, "neighbours": 2, "spins": "opposed", "J_meV": 8.7}, {"pair": "Fe–Fe", "distance_Å": 5.69, "neighbours": 2, "spins": "parallel", "J_meV": -8.9}, {"pair": "Fe–Fe", "distance_Å": 5.69, "neighbours": 2, "spins": "parallel", "J_meV": 2.5}, {"pair": "Fe–Fe", "distance_Å": 6.06, "neighbours": 4, "spins": "opposed", "J_meV": -6.8}, {"pair": "Fe–Fe", "distance_Å": 6.06, "neighbours": 4, "spins": "parallel", "J_meV": 2.1}, {"pair": "Fe–Fe", "distance_Å": 6.69, "neighbours": 4, "spins": "parallel", "J_meV": 2.4}, {"pair": "Fe–Fe", "distance_Å": 6.69, "neighbours": 4, "spins": "parallel", "J_meV": 1.0}]}, "structure": {"cell": {"a": 4.027, "c": 10.695}, "sites": [["La", "2a", 0, 0, 0], ["Fe", "4b", 0, 0.5, 0.2374], ["Ge", "2a", 0, 0, 0.3619], ["P", "2a", 0, 0, 0.6341]], "relaxed_in": "r²SCAN", "starting_structure": "a calculated one, made by putting other elements into a structure from the Materials Project or the Crystallography Open Database and relaxing it with the learned potential PET-OMat"}, "ground_state": {"method": "r²SCAN", "program": "dft", "energy_above_hull_meV_per_atom": 110, "magnetic_order": "antiferromagnetic"}, "notes_on_the_results": {"notes": ["In this calculation it is a metal.", "All of one atom's couplings add up to: Fe +361 meV. In such a sum each counts as positive where it favours this order. The model fades them out between 7 and 14 Å, and each sum is of the faded ones, though the chief couplings are given whole. Pairs that the crystal's symmetry relates have different couplings in this order, which no Heisenberg model on a rigid lattice would give. One cause may be that the order strains the cell, so that the pairs' lengths differ from those listed by up to 0.08 Å. The couplings are therefore averaged for all but the magnons, and then add up to: Fe +93.8 meV. In the model, parallel spins lie 132 meV per spin above this order, with the structure held.", "Cooled in UppASD, the model ends in another collinear order, 14 meV per spin below this order. That gain is 23.3% of the cooled state's energy. In that state the Fe–Fe pairs at 2.85 Å that are opposed in this order have a mean cosine of +1.00, and the Fe–Fe pairs at 2.85 Å that are parallel in this order have a mean cosine of −1.00.", "In a classical Monte Carlo (UppASD) the cooled state orders at 298 K, against 473 K in mean field. Since that state isn't the collinear order that was calculated, neither of its temperatures is given as a value. Couplings from small turns may not hold so far from the calculated order, so they suggest only that turning some spins would lower it.", "The remaining notes are on the crystal's structure and ground state.", "In its magnetic order, a distortion strains the crystal by up to 1.4%, which is averaged out in the structure that is given."]}, "run_times": {"this_property": ["r²SCAN single point (10 atoms, 96 k-points, spin-polarised, light settings): 15 s on 4 vCPUs (AMD EPYC).", "r²SCAN single point with exchange couplings (10 atoms, 675 k-points, spin-polarised): 49 min on 16 vCPUs (AMD EPYC).", "UppASD, classical Heisenberg Monte Carlo temperature scan with the model's ground state and spin waves (4 spins and 544 couplings per cell, supercells of some thousands of spins): 33 s on 16 vCPUs (Intel Xeon).", "Together these used 13 vCPU-hours."]}}